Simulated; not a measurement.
{"material": "amorphous Hf₈₁Al₁₉ oxide", "family": "optical oxide films and glasses", "design": {"base": "Hf", "second": "Al", "second_percent": 19, "third": null, "third_percent": 0, "fourth": null, "fourth_percent": 0}, "nominal_atomic_percent": {"Al": 6.54, "Hf": 27.88, "O": 65.58}, "method": "One cell of this glass, which learned potentials quenched from the melt and DFT then relaxed. One cell's values scatter about the glass's. Springs kept the hot anions from pairing. So fast a quench leaves more disorder than a real glass has, and the composition may really crystallise or unmix. VASP then calculated the cells in r²SCAN+rVV10 at one k-point, without spin. A cell counts as relaxed if no force is over 0.15 eV/Å. A learned potential proposes how the ions follow a strain or a field, and directions in which it slides are pinned. That can leave one cell's modulus a fifth too high. The moduli are Voigt's averages, an upper bound. Neighbours are counted within 1.32 times the cation's usual distance to its three nearest anions, and their means are over the cations. The mean bond length averages each kind of bond's median. The formation energy is from the elements' crystals and molecules, whose runs had their own cutoff and k-meshes, with no correction. The electrons' responses are plain r²SCAN's. The spectrum is of independent electrons on a finer mesh, with the empty bands raised by HSE06's shift. Tauc's line is fitted where α is 30,000 to 200,000 per cm, and no gap is given where it ends well below the cells' lowest transitions. The index is at 633 nm, from ε∞ in a finite field, with that spectrum's dispersion.", "check_against_measurements": {"summary": "Against measurements on dense films and bulk glasses of oxides and oxynitrides, this method's mean error, and its root-mean-square error in a change, were: density 1% low and 5% (45 cases); Young's modulus 18% low and 21% (29 cases); index 1% high and 3% (34 cases); dielectric constant κ 3% low and 37% (76 cases); Tauc gap 13% low and 23% (31 cases, and 1 with no value). Over amorphous materials of all sorts, they were 1% high and 2% for 50 bond lengths, and 1% high and 13% for 53 coordination numbers. No formation energy or thermal conductivity was compared.", "properties": {"density": {"bar": "met", "least_change_taken_as_resolved": "12%"}, "Young's modulus": {"bar": "missed, with an error in a change of 21% (23% among films), against a bar of 11% and 64% for predicting no change", "least_change_taken_as_resolved": "26%"}, "refractive index": {"bar": "missed, with an error in a change of 4.1% among films, against a bar of 3.5% and 19% for predicting no change", "least_change_taken_as_resolved": "7%"}, "dielectric constant κ": {"bar": "missed, with an error in a change of 37% (45% among films), against a bar of 15% and 90% for predicting no change", "least_change_taken_as_resolved": "57%"}, "Tauc gap": {"bar": "missed, with an error in a change of 23%, against a bar of 9% and 39% for predicting no change", "least_change_taken_as_resolved": "26%"}, "mean bond length": {"bar": "missed, with an error in a change of 2.7% among films, against a bar of 2% and 22% for predicting no change", "least_change_taken_as_resolved": "4%"}, "mean coordination number": {"bar": "missed, with an error in a change of 13% (15% among films), against a bar of 10% and 69% for predicting no change", "least_change_taken_as_resolved": "17%"}}}, "atoms_in_the_cell": {"Al": 6, "Hf": 27, "O": 63}, "density_g_per_cm3": 8.832, "youngs_modulus_gpa": 156.542, "mean_coordination": 6.091, "mean_bond_length_angstrom": 2.059, "formation_energy_ev_per_atom": -3.659, "bulk_modulus_gpa": 143.625, "shear_modulus_gpa": 59.371, "failures": [], "structure_from_the_learned_potential": {"cubic_cell_side_angstrom": 10.412, "positions_angstrom": {"Al": [[0.61, 8.631, 6.411], [6.712, 7.912, 0.497], [2.749, 2.804, 8.816], [7.944, 5.138, 9.862], [5.816, 2.739, 9.212], [1.497, 9.96, 9.095]], "Hf": [[7.523, 4.582, 3.701], [1.798, 6.325, 8.968], [4.878, 9.216, 8.652], [0.256, 6.271, 1.978], [0.322, 2.806, 3.699], [3.338, 0.806, 0.774], [2.387, 8.86, 2.986], [4.894, 5.842, 9.136], [10.265, 2.587, 9.496], [8.858, 0.261, 4.403], [4.713, 6.406, 2.582], [8.489, 2.505, 6.726], [3.784, 7.211, 5.913], [7.885, 0.065, 9.441], [7.206, 7.293, 7.215], [2.51, 0.825, 6.019], [7.791, 2.51, 1.426], [4.218, 2.544, 3.532], [5.428, 3.984, 6.3], [5.84, 0.011, 5.971], [9.782, 5.443, 6.647], [7.847, 7.707, 3.789], [10.051, 10.036, 1.488], [2.294, 3.997, 6.052], [9.571, 7.843, 9.46], [2.519, 4.341, 1.295], [5.828, 10.143, 2.694]], "O": [[3.979, 9.564, 1.945], [10.405, 7.321, 7.521], [7.489, 0.882, 2.625], [4.015, 7.807, 3.932], [1.399, 5.295, 7.306], [9.716, 9.333, 5.514], [4.819, 0.604, 4.295], [8.922, 3.809, 0.048], [1.933, 7.723, 5.64], [3.555, 7.22, 8.075], [5.977, 9.575, 10.396], [8.07, 6.684, 0.268], [8.851, 3.191, 3.118], [1.363, 8.162, 9.451], [0.228, 6.178, 10.398], [1.576, 3.804, 9.801], [5.528, 8.392, 6.535], [8.068, 4.284, 5.773], [1.642, 1.355, 9.609], [6.893, 9.4, 4.536], [7.436, 1.181, 5.626], [6.288, 4.447, 9.612], [8.391, 5.938, 8.275], [9.755, 3.754, 7.809], [8.93, 9.14, 2.985], [8.954, 6.11, 3.071], [4.997, 1.508, 1.93], [5.891, 3.475, 4.371], [6.072, 7.514, 9.013], [9.027, 1.382, 8.318], [3.75, 5.272, 5.398], [3.993, 10.326, 6.92], [4.182, 2.226, 9.708], [3.886, 4.138, 7.946], [3.285, 9.89, 9.57], [0.593, 8.187, 2.245], [10.172, 9.834, 9.687], [5.745, 5.832, 7.096], [6.828, 4.166, 1.899], [4.142, 4.428, 2.553], [0.471, 4.447, 5.124], [2.1, 10.137, 4.427], [3.214, 5.581, 10.191], [8.358, 9.044, 0.466], [5.285, 6.666, 0.71], [1.369, 10.01, 7.275], [1.673, 10.226, 1.457], [0.766, 4.299, 2.258], [8.208, 8.76, 8.211], [6.894, 1.757, 10.162], [10.294, 0.931, 3.06], [1.903, 2.408, 7.271], [9.382, 1.391, 0.575], [2.221, 2.547, 4.448], [9.9, 1.88, 5.385], [6.307, 0.119, 8.009], [8.394, 6.885, 5.652], [6.479, 2.827, 7.549], [6.285, 6.219, 3.906], [2.649, 2.415, 1.885], [6.443, 8.181, 2.296], [4.066, 2.548, 5.833], [2.42, 6.365, 2.208]]}}, "structure_relaxed_by_dft": {"cubic_cell_side_angstrom": 10.404, "positions_angstrom": {"Al": [[0.61, 8.619, 6.399], [6.712, 7.906, 0.496], [2.748, 2.807, 8.811], [7.945, 5.135, 9.856], [5.811, 2.735, 9.192], [1.483, 9.967, 9.086]], "Hf": [[7.522, 4.573, 3.7], [1.806, 6.35, 8.94], [4.867, 9.21, 8.643], [0.224, 6.269, 1.958], [0.329, 2.809, 3.69], [3.338, 0.8, 0.773], [2.382, 8.818, 2.941], [4.892, 5.841, 9.144], [10.257, 2.589, 9.485], [8.851, 0.268, 4.389], [4.731, 6.409, 2.594], [8.483, 2.496, 6.721], [3.811, 7.207, 5.91], [7.88, 0.063, 9.42], [7.204, 7.286, 7.218], [2.498, 0.814, 5.993], [7.779, 2.507, 1.416], [4.219, 2.545, 3.526], [5.429, 3.996, 6.283], [5.83, 0.023, 5.967], [9.778, 5.433, 6.644], [7.847, 7.704, 3.808], [10.034, 10.034, 1.49], [2.294, 3.989, 6.048], [9.568, 7.842, 9.462], [2.518, 4.355, 1.296], [5.822, 10.125, 2.698]], "O": [[3.981, 9.553, 1.939], [0.007, 7.311, 7.526], [7.491, 0.868, 2.618], [4.025, 7.809, 3.94], [1.39, 5.27, 7.307], [9.698, 9.3, 5.491], [4.809, 0.614, 4.295], [8.915, 3.809, 0.055], [1.943, 7.686, 5.673], [3.569, 7.235, 8.083], [5.959, 9.57, 10.394], [8.086, 6.677, 0.279], [8.84, 3.173, 3.115], [1.348, 8.179, 9.454], [0.242, 6.165, 10.37], [1.579, 3.798, 9.806], [5.537, 8.394, 6.535], [8.049, 4.274, 5.769], [1.632, 1.354, 9.604], [6.881, 9.394, 4.533], [7.431, 1.185, 5.609], [6.292, 4.441, 9.593], [8.383, 5.93, 8.271], [9.741, 3.749, 7.807], [8.916, 9.13, 2.974], [8.94, 6.105, 3.076], [5.003, 1.507, 1.929], [5.892, 3.465, 4.363], [6.091, 7.512, 9.019], [9.016, 1.382, 8.314], [3.755, 5.263, 5.406], [3.982, 10.31, 6.911], [4.179, 2.222, 9.699], [3.887, 4.135, 7.953], [3.272, 9.888, 9.556], [0.567, 8.181, 2.205], [10.146, 9.839, 9.682], [5.721, 5.848, 7.091], [6.813, 4.168, 1.898], [4.131, 4.442, 2.564], [0.461, 4.43, 5.119], [2.104, 10.077, 4.414], [3.202, 5.596, 10.187], [8.338, 9.034, 0.458], [5.297, 6.648, 0.709], [1.354, 10.008, 7.263], [1.672, 10.213, 1.451], [0.775, 4.321, 2.279], [8.21, 8.757, 8.193], [6.884, 1.758, 10.147], [10.285, 0.941, 3.045], [1.911, 2.4, 7.269], [9.374, 1.401, 0.572], [2.216, 2.512, 4.455], [9.898, 1.873, 5.378], [6.294, 0.129, 8.001], [8.401, 6.867, 5.66], [6.47, 2.819, 7.533], [6.282, 6.213, 3.933], [2.652, 2.424, 1.884], [6.439, 8.156, 2.3], [4.063, 2.553, 5.824], [2.418, 6.401, 2.215]]}}, "run_times": ["melt and quench on the learned potential PET-MAD-S 1.6, 6 runs (96 to 104 atoms): 3,238 to 9,272 s each on 4 vCPUs (AMD EPYC, Intel Xeon).", "r²SCAN+rVV10 relaxation in VASP, 6 runs (96 to 104 atoms): 256 to 427 s each on 16 vCPUs (AMD EPYC, Intel Xeon).", "r²SCAN response to a field in VASP, 4 runs (96 to 104 atoms): 739 to 1,444 s each on 16 vCPUs (AMD EPYC, Intel Xeon).", "r²SCAN+rVV10 force constants in VASP, 4 runs (96 to 104 atoms): 453 to 1,129 s each on 16 vCPUs (AMD EPYC, Intel Xeon).", "r²SCAN+rVV10 elastic constants in VASP, 6 runs (96 to 104 atoms): 698 to 1,282 s each on 16 vCPUs (AMD EPYC, Intel Xeon).", "HSE06 levels in VASP, 4 runs (96 to 104 atoms): 159 to 341 s each on 16 vCPUs (AMD EPYC, Intel Xeon).", "r²SCAN optical spectrum in VASP, 4 runs (96 to 104 atoms): 460 to 995 s each on 16 vCPUs (AMD EPYC, Intel Xeon)."]}